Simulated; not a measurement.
{"formula": "UTcC2", "space_group": "Pnma", "property": "magnetic ground state among collinear orders", "method": {"name": "r²SCAN", "program": "dft", "known_error": "On compounds of Ce, Yb and the actinides in our tests, it told rightly whether a magnet has a net moment or is an antiferromagnet in 29 of 41, and gave moments to 30 of 43 that have no magnetic order."}, "notes": ["The moments are spins alone, and a site's is that within a sphere whose radius is about 0.4 of its atom's shortest bond.", "A label such as C1 counts that element's sites, in the structure's order.", "The values with spin–orbit coupling rest on a further run, with no atom moved and the spins started along c. All the others leave it out.", "The polarisation is averaged over about 0.1 eV.", "A partly filled 5f shell has several states in r²SCAN, and a calculation can end in one that is up to 0.1 eV per atom above the lowest, with another gap and another ranking of the magnetic orders. In our tests, r²SCAN's volumes for metals with moments on uranium ran from 4% too small to 7% too large. In our tests against measurement, r²SCAN bound uranium's carbides too weakly, by 0.05 to 0.3 eV per atom, and most where they have least carbon.", "The moments on uranium are the spins alone, without the orbital moment, which opposes the spin and is usually as large or larger. The real moments on uranium, and their order, may be quite different, and in many such metals they vanish.", "DFT can miss strong correlation in the 5f bands of uranium, so the real states at the Fermi level may be quite different.", "r²SCAN can give a metal moments that are too large, or that the real one lacks, and can choose the wrong order."], "caution": "Some of these results are doubtful; see the notes after them.", "structure": {"cell": {"a": 5.631, "b": 3.192, "c": 10.964}, "sites": [["U", "4c", 0.081, 0.25, 0.1421], ["Tc", "4c", 0.4227, 0.25, 0.8981], ["C", "4c", 0.1624, 0.25, 0.7572], ["C", "4c", 0.2405, 0.25, 0.4926]], "relaxed_in": "r²SCAN", "starting_structure": "a calculated one from the Materials Project"}, "values": {"magnetic_order": "ferromagnetic", "kind_of_order_is_decided_in_this_method": true, "net_moment_μB_per_formula_unit": 1.09, "magnetisation_T": 0.26, "site_moments_μB": {"U": 0.92, "C1": -0.08}, "spin_polarisation_at_fermi_level_percent": 62, "with_spin_orbit": {"sizes_of_spin_moments_μB": {"U": 0.79}, "net_spin_moment_μB_per_formula_unit": 0.97}, "without_it_on_the_same_k_points": {"sizes_of_spin_moments_μB": {"U": 0.92}, "net_spin_moment_μB_per_formula_unit": 1.09}, "list_of_orders": [{"order": "parallel spins", "energy_meV_per_magnetic_atom": 0}, {"order": "spins opposed in none of the U–U pairs at 3.19 Å, none at 3.62 Å and all at 3.68 Å", "energy_meV_per_magnetic_atom": 11.2}, {"order": "spins opposed in none of the U–U pairs at 3.19 Å, all at 3.62 Å and none at 3.68 Å", "energy_meV_per_magnetic_atom": 14.7}, {"order": "spins opposed in none of the U–U pairs at 3.19 Å, none at 3.62 Å and half at 3.68 Å", "energy_meV_per_magnetic_atom": 17.9}, {"order": "spins opposed in all of the U–U pairs at 3.19 Å, half at 3.62 Å and none at 3.68 Å", "energy_meV_per_magnetic_atom": 94}]}, "ground_state": {"method": "r²SCAN", "program": "dft", "energy_above_hull_meV_per_atom": 0}, "notes_on_the_results": {"notes": ["By their coarse meshes of k-points, the list's energies can be several meV off.", "This is the lowest state found from ten collinear starts. The list's distances and energies, per U, are from rougher runs with fewer k-points, on the structure relaxed from parallel spins. With the two compared states relaxed and with the full k-points, the best other state lies 9.8 meV per U higher. The list leaves out further states, from +18.7 up."]}}